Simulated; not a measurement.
{"formula": "YNbO4", "space_group": "I4_1/a", "property": "phonon spectrum", "method": {"name": "harmonic phonons by finite displacements in r²SCAN", "program": "Our DFT code for the forces and phonopy 4.13 for the interpolation, with our own scripts for the force constants and sums", "known_error": "In our tests of r²SCAN, 11 of 136 crystals with a measured structure had an imaginary mode, and in 7 crystals whose lowest mode was at 20i to 73i cm⁻¹, VASP's lay within 9 cm⁻¹ of it."}, "notes": ["The LO–TO splitting is from Born charges and ε∞ found by perturbation theory in our DFT code with r²SCAN.", "The optical frequencies at Γ are without the shift of the longitudinal modes.", "The zone's boundary is listed only where a wave doubles the cell.", "A negative frequency is an imaginary one.", "Wavevectors q are in the reciprocal axes of the conventional cell.", "The remaining notes are on the crystal's structure and ground state.", "A measured crystal that otherwise matches it is reported with a distortion to a lower symmetry, which the calculated one lacks.", "In a wide-gap oxide of Ti, V, Nb, Ta, Mo or W, the gap in r²SCAN is typically 0 to 15% below the measured edge of absorption, by our tests."], "caution": "Some of these results are doubtful; see the notes after them.", "values": {"has_imaginary_modes": null, "highest_frequency_cm-1": 831, "optical_frequencies_at_gamma_cm-1": [110, 135, 135, 150, 153, 153, 202, 202, 211, 219, 219, 223, 239, 277, 316, 344, 349, 349, 351, 351, 430, 430, 446, 460, 531, 639, 642, 642, 692, 692, 722, 798, 801], "highest_longitudinal_frequency_at_gamma_cm-1": 831, "frequencies_at_zone_boundary_cm-1": {"q = (1/2, 0, 1/2)": [35, 95, 120, 139, 146, 160, 161, 177, 182, 188, 196, 203, 209, 221, 233, 251, 301, 307, 319, 344, 375, 381, 393, 426, 437, 445, 459, 481, 632, 643, 659, 686, 730, 798, 811, 823], "q = (0, 0, 1)": [58, 58, 88, 88, 99, 99, 143, 143, 183, 183, 197, 197, 211, 211, 258, 258, 291, 291, 321, 321, 413, 413, 415, 415, 422, 422, 489, 489, 642, 642, 696, 696, 761, 761, 803, 803], "q = (1/2, 1/2, 0)": [108, 108, 122, 122, 149, 149, 154, 154, 189, 189, 213, 213, 226, 226, 240, 240, 333, 333, 340, 340, 372, 372, 407, 407, 424, 424, 465, 465, 650, 650, 665, 665, 752, 752, 813, 813]}, "dispersion_cm-1": {"(ζ, 0, 0)": {"ζ = 0": [0, 0, 0, 110, 135, 150, 153, 153, 161, 202, 202, 211, 219, 223, 239, 267, 277, 316, 344, 349, 351, 351, 399, 430, 430, 446, 460, 531, 639, 642, 692, 692, 722, 798, 801, 831], "ζ = 1/6*": [-9, 28, 74, 112, 145, 153, 153, 162, 167, 194, 200, 202, 218, 226, 246, 267, 269, 310, 340, 351, 353, 357, 405, 427, 432, 444, 457, 521, 641, 641, 681, 698, 719, 800, 803, 830], "ζ = 1/2": [41, 84, 118, 132, 149, 153, 158, 180, 186, 193, 197, 206, 211, 216, 239, 250, 275, 311, 326, 357, 372, 388, 401, 422, 437, 437, 458, 478, 631, 640, 662, 688, 730, 798, 815, 820], "ζ = 1": [58, 58, 88, 88, 99, 99, 143, 143, 183, 183, 197, 197, 211, 211, 258, 258, 291, 291, 321, 321, 413, 413, 415, 415, 422, 422, 489, 489, 642, 642, 696, 696, 761, 761, 803, 803]}, "(ζ, ζ, 0)": {"ζ = 0": [0, 0, 0, 110, 135, 150, 153, 153, 161, 202, 202, 211, 219, 223, 239, 267, 277, 316, 344, 349, 351, 351, 399, 430, 430, 446, 460, 531, 639, 642, 692, 692, 722, 798, 801, 831], "ζ = 1/4": [63, 68, 109, 136, 144, 158, 162, 173, 176, 189, 189, 192, 231, 236, 251, 261, 277, 308, 340, 342, 357, 364, 417, 420, 432, 437, 447, 500, 649, 649, 671, 697, 700, 799, 811, 819], "ζ = 1/2": [108, 108, 122, 122, 149, 149, 154, 154, 189, 189, 213, 213, 226, 226, 240, 240, 333, 333, 340, 340, 372, 372, 407, 407, 424, 424, 465, 465, 650, 650, 665, 665, 752, 752, 813, 813]}, "(0, 0, ζ)": {"ζ = 0": [0, 0, 0, 110, 135, 135, 152, 153, 153, 202, 202, 211, 219, 219, 239, 277, 295, 316, 344, 349, 349, 351, 351, 430, 430, 446, 504, 531, 642, 642, 692, 692, 722, 794, 798, 801], "ζ = 1/2": [38, 38, 84, 106, 111, 111, 144, 158, 158, 190, 190, 206, 222, 222, 246, 274, 301, 305, 305, 337, 354, 395, 395, 428, 428, 439, 496, 513, 642, 642, 694, 694, 735, 783, 800, 804], "ζ = 1": [58, 58, 88, 88, 99, 99, 143, 143, 183, 183, 197, 197, 211, 211, 258, 258, 291, 291, 321, 321, 413, 413, 415, 415, 422, 422, 489, 489, 642, 642, 696, 696, 761, 761, 803, 803]}}, "density_of_states": {"bin_width_cm-1": 50, "percent_of_modes": [1, 4, 11, 13, 12, 5, 9, 6, 11, 5, 0, 0, 5, 6, 2, 3, 6], "percent_imaginary": 0.1}, "mean_frequency_cm-1": null, "zero_point_energy_meV_per_atom": null, "vibrational_entropy_J_per_K_mol_atoms": null, "isochoric_heat_capacity_J_per_K_mol_atoms": null}, "measured": ["Measured on YNbO4 (M fergusonite (monoclinic), C2/c): highest zone-centre phonon 832 cm⁻¹ (Raman-active modes only, Raman spectroscopy).", "Measured on YNbO4 (M fergusonite (monoclinic), C2/c): highest zone-centre phonon 815 cm⁻¹ (powder, Raman-active modes only, Raman spectroscopy)."], "structure": {"origin_choice": 2, "cell": {"a": 5.198, "c": 10.983}, "sites": [["Y", "4a", 0, 0.25, 0.125], ["Nb", "4b", 0, 0.25, 0.625], ["O", "16f", 0.1774, 0, 0.2853]], "relaxed_in": "r²SCAN", "starting_structure": "a calculated one from the Materials Project"}, "ground_state": {"method": "r²SCAN", "program": "our DFT code", "energy_above_hull_meV_per_atom": 0, "magnetic_order": "none"}, "repeats": [{"of": "harmonic phonons", "report": ["Where the record gives no value, any figure that this repeat has for it isn't a value either.", "VASP repeated the harmonic phonons with r²SCAN, on our DFT code's structure, at 4 of its 10 wavevectors, Γ among them. The other wavevectors have our DFT code's force constants, corrected by the difference between the codes. The Born charges and ε∞ are our DFT code's. VASP also repeated what was calculated apart, at q = (3/8, 1/8, 0) and q = (1/4, 0, 0). Here q is in the reciprocal axes of the conventional cell.", "Stability of the harmonic phonons in r²SCAN: there are imaginary modes at 1 of the 12 wavevectors that were calculated. The lowest mode is 13i cm⁻¹ at q = (3/8, 1/8, 0). It has 41% of its kinetic energy on Nb, 34% on O and 24% on Y. O moves furthest. So the crystal would distort at 0 K, unless zero-point motion prevents it. Heat can make such a structure stable, which harmonic phonons can't show. The interpolation between the waves goes down to 28i cm⁻¹, which may be its own error.", "At Γ the optical modes are at 109, 135 (×2), 150, 153 (×2), 202 (×2), 211, 220 (×2), 223, 239, 276, 316, 344, 349 (×2), 351 (×2), 430 (×2), 446, 460, 531, 639, 643 (×2), 693 (×2), 723, 799 and 802 cm⁻¹. That is without the field of a longitudinal wave, with which the highest is 832 cm⁻¹. No mode elsewhere is higher.", "On the zone's boundary, where a wave doubles the cell, the lowest mode at each point is 34 cm⁻¹ at q = (1/2, 0, 1/2), 58 cm⁻¹ at q = (0, 0, 1) and 107 cm⁻¹ at q = (1/2, 1/2, 0).", "The following don't count as values, since they need every mode to be real. With every imaginary mode, which is 0.1% of all, taken as a real one of the same size, the sums over the zone give a mean frequency of 365 cm⁻¹, a zero-point energy of 68.0 meV per atom, and at 298 K an entropy of 19.7 and a heat capacity of 18.9 J/(K·mol of atoms). The lowest gap in the spectrum runs from 531 to 625 cm⁻¹.", "For this check both codes moved the atoms by about 0.025 Å, and not the first run's 0.003, so our test by energy that the electrons kept their state is looser. VASP's energy at rest isn't tested, since the codes' energies can't be compared.", "The check's own error could give a mode as weak as its 13i cm⁻¹ at q = (3/8, 1/8, 0).", "VASP repeated the forces on our DFT code's structure, and only at some wavevectors, by which our DFT code's were corrected at the rest."], "run_times": {"this_calculation": ["Our DFT code, r²SCAN single point, 10 runs (12 atoms, 128 k-points): 19 to 21 s each on 4 vCPUs (AMD EPYC), summing to 3.4 min.", "Our DFT code, r²SCAN single point, 50 runs: from 11 s (24 atoms, 64 k-points) to 62 s (96 atoms, 15 k-points) on 16 vCPUs (AMD EPYC), summing to 20 min.", "phonopy, phonon spectrum and thermal properties from given force constants (12 atoms): 6 s on 4 vCPUs (AMD EPYC)."]}}], "notes_on_the_results": {"notes": ["The force constants are from frozen waves at 10 distinct wavevectors, on a superlattice that is at least 14 Å across. One more wave was calculated, where the interpolation was imaginary. One further wave was calculated apart, and the interpolation doesn't use it.", "It isn't settled whether any mode is imaginary. The lowest calculated mode is 10i cm⁻¹ at q = (3/8, 1/8, 0). That mode's stiffness is within the calculation's noise of zero. It has 41% of its kinetic energy on Nb, 34% on O and 24% on Y. O moves furthest.", "The sums over the modes don't count as values, since they need every mode to be real, which is in doubt. With every imaginary mode taken as a real one of the same size, the sums over the zone give a mean frequency of 365 cm⁻¹, a zero-point energy of 67.9 meV per atom, and at 298 K an entropy of 19.7 and a heat capacity of 18.9 J/(K·mol of atoms). The lowest gap in the spectrum runs from 531 to 624 cm⁻¹.", "The dispersion's lines are in the reciprocal axes of the conventional cell, and run from Γ up to the wave that doubles the primitive cell. A point with * is interpolated, which is least sure for the lowest branches, and can make a real mode imaginary. At ζ = 0 the longitudinal modes have their shift for that direction. Here the interpolation may well make the lowest modes too soft."]}, "run_times": {"this_property": ["Our DFT code, r²SCAN single point, 12 runs (12 atoms): from 9 s to 19 s (both of those: 128 k-points) on 4 vCPUs (AMD EPYC), summing to 3.3 min.", "Our DFT code, r²SCAN single point, 14 runs: from 9 s (24 atoms, 64 k-points) to 53 s (96 atoms, 15 k-points) on 16 vCPUs (AMD EPYC), summing to 7.8 min.", "Our DFT code, r²SCAN single point, 91 runs: from 11 s (24 atoms, 64 k-points) to 44 s (96 atoms, 12 k-points) on 16 vCPUs, summing to 33 min.", "Our DFT code, r²SCAN single point (12 atoms, 96 k-points): 10 s on 4 vCPUs (AMD EPYC).", "Our DFT code, r²SCAN DFPT permittivity and Born charges with their ground state (12 atoms, 75 k-points, further k-points of its own for the field's response): 7 s on 16 vCPUs (AMD EPYC).", "phonopy, phonon spectrum and thermal properties from given force constants (12 atoms): 7 s on 4 vCPUs (AMD EPYC).", "phonopy, phonon density of states from given force constants (12 atoms): 4 s on 4 vCPUs (AMD EPYC).", "phonopy, phonon dispersion from given force constants (12 atoms): 2 s on 4 vCPUs (AMD EPYC).", "Together these used 11 vCPU-hours."]}}